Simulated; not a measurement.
{"formula": "BaAl4O7", "space_group": "Pmn2_1", "property": "point defect", "of": {"defect": "O vacancy", "site": ["O", "4b", 0.1324, 0.735, 0.8288]}, "method": {"name": "r²SCAN supercell at one k-point, searched from several starting structures in PBEsol, corrected for its size, and set against HSE06's band edges", "program": "VASP 6.6.1, with our DFT code for the band edges and the permittivity, and pydefect 0.10.1 for the correction", "known_error": "Seven anion vacancies' levels were 0.6 eV from measured ones on average; formation energies were 0.5 eV off for Schottky and Frenkel pairs, nearly all in halides, and a like calculation of neutral oxygen vacancies was 0.8 eV off."}, "notes": ["The remaining notes are on the crystal's structure and ground state.", "The gap in r²SCAN is typically 20 to 30% too narrow, by our tests."], "caution": "Some of these results are doubtful; see the notes after them.", "values": {"host_band_gap_eV": 6.06, "stable_charges": [2, 0], "further_charges_may_be_stable": true, "transition_levels": [{"charges": "+2/0", "above_valence_band_eV": 3.87, "below_conduction_band_eV": 2.19}], "formation_energy_with_fermi_level_at_valence_band_top_eV": {"+2": -7.04, "+1": -2.57, "0": 0.7}, "formation_energy_with_fermi_level_in_mid_gap_eV": -0.98, "growth_for_these_energies": {"favours_the_defect": "most", "chemical_potentials_from_elements_at_0_K_eV": {"O": -5.5}, "in_equilibrium_with": ["the phases into which the crystal would decompose, in its place", "solid Ba₂Al₆O₁₁ (structure by analogy)", "solid Ba₇Al₆₄O₁₀₃ from the Materials Project", "solid BaAl₄ from the Materials Project"]}, "opposite_growth": {"chemical_potentials_from_elements_at_0_K_eV": {"O": -1.1}, "in_equilibrium_with": ["the phases into which the crystal would decompose, in its place", "O₂ gas at 1000 K and 1 bar"], "adds_to_formation_energy_eV": 4.4}}, "structure": {"cell": {"a": 12.823, "b": 5.151, "c": 4.902}, "sites": [["Ba", "2a", 0, 0.1774, 0], ["Al", "4b", 0.1188, 0.6794, 0.4802], ["Al", "4b", 0.2495, 0.1781, 0.4708], ["O", "2a", 0, 0.7966, 0.3668], ["O", "4b", 0.1324, 0.735, 0.8288], ["O", "4b", 0.1365, 0.3515, 0.4076], ["O", "4b", 0.2232, 0.8641, 0.3259]], "relaxed_in": "r²SCAN", "starting_structure": "a calculated one from the Alexandria database"}, "ground_state": {"method": "r²SCAN", "program": "our DFT code", "energy_above_hull_meV_per_atom": 38, "magnetic_order": "none"}, "notes_on_the_results": {"notes": ["Charges from +2 to 0 were calculated, in a supercell of 96 atoms whose images lie 10.3 Å apart. There, at one mean-value k-point, away from Γ, VASP relaxed ten defect structures with PBEsol, and then, with r²SCAN, the best at each charge that the defect held. A relaxation stops, often at its first step in the second functional, once it is predicted to gain under 4 meV more in the first or 8 meV in the second, and that gain is counted. One that runs out of steps may have up to 50 meV left. The size correction (after Kumagai and Oba) uses a static permittivity of 9.0 to 12.8 by axis. Of three sites it is on the one that is lowest at a charge of +2, by 0.62 and 1.58 eV in PBEsol. Its other charges were started only there, and on another site its levels may differ. Of the four sites that O has, only three were calculated.", "Aligned by the mean electrostatic potential, HSE06's valence-band top lies 0.82 eV below r²SCAN's, and its conduction-band bottom 0.17 eV above r²SCAN's, whose gap is 5.07 eV with the supercell's settings. Unless it is said below, a deep level stays put while those edges move, so its depth changes by that edge's shift.", "The level (+2/0) takes more than one electron at once (negative U), and there the charge +1 lies 0.60 eV higher.", "At a charge of +2, one Al atom nearby moves 1.1 Å away from the site, and then has 4 O at 1.70 to 1.90 Å, while one other Al atom moves 0.8 Å away from the site. At a charge of 0, its 2 nearest Al (at first 1.73 Å away) move about 0.15 Å inwards.", "These energies put the crystal 38 meV per atom above its competing phases of other formulas, so it is taken as level with them, which narrows the chemical potentials' range or fixes them.", "No run was made at a negative charge, since the search stops where PBEsol shows no level of the defect's own for more electrons, so such a state isn't ruled out.", "O₂ is taken as no richer than at 1000 K and 1 bar, and all else is at 0 K. With the Fermi level less than 3.52 eV above the valence-band top its energy is below zero, so it would form until it had pushed the Fermi level back.", "Only the nearest neighbours are listed, so longer bonds may be left out. HSE06 often makes so wide a gap too narrow, by a few tenths of an eV or, in the widest, by over 2 eV, so levels may lie further from one edge or both than is given, and one just inside the true gap may be missed. The edges' error also passes into the formation energies of charged states, and of those with a shallow or localised carrier.", "The remaining notes are on the crystal's structure and ground state.", "Another structure of this formula, one built by analogy with a form of SrAl₄O₇, in space group C2/c, lies 21 meV per atom below the crystal."]}, "run_times": {"this_property": ["Our DFT code, r²SCAN single point (24 atoms, 32 k-points): 23 s on 4 vCPUs (AMD EPYC).", "Our DFT code, HSE06 single point (24 atoms, 18 k-points): 61 s on 16 vCPUs (AMD EPYC).", "Our DFT code, r²SCAN single point with band energies (24 atoms, 64 k-points, bands at 4 k-points): 34 s on 4 vCPUs (AMD EPYC).", "Our DFT code, r²SCAN DFPT Γ-point phonons, permittivity and Born charges with their ground state (24 atoms, 32 k-points, further k-points of its own for the field's response): 64 s on 16 vCPUs (AMD EPYC).", "pydefect, finite-size charge corrections, 8 runs: 2 to 4 s each on 4 vCPUs, summing to 21 s.", "Its runs, timed or not, include those on the perfect crystal, and any on an element, but not those behind its hull of competing phases."]}}